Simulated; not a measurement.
{"formula": "C3H8MgN2O6", "space_group": "P2_12_12_1", "property": "electric field gradients and quadrupole couplings", "method": {"name": "r²SCAN+rVV10", "program": "dft", "known_error": "In our tests on 74 crystals, 83 quadrupole couplings of various elements lay typically 10% from the measured ones, and within 25% four times in five, though small ones can be far off."}, "notes": ["The gradients are for atoms at rest. Vzz is the tensor's principal value of largest size. A coupling is the size of eQVzz/h, for the isotope's tabulated quadrupole moment Q (Stone, IAEA, INDC(NDS)-0833, 2021). A site's number counts its element's sites in the structure's order.", "Our tests had no ²H, and no ¹⁴N in a molecule. Where water or a CH₃, NH₃ or NH₄ group turns, a measured coupling is an average, and can be far smaller.", "The remaining notes are on the crystal's structure and ground state.", "The gap in r²SCAN+rVV10 is typically 20 to 30% too narrow, by our tests."], "caution": "Some of these results are doubtful; see the notes after them.", "structure": {"cell": {"a": 7.323, "b": 7.858, "c": 13.702}, "sites": [["N", "4a", 0.1765, 0.2152, 0.0391], ["N", "4a", 0.2411, 0.682, 0.4634], ["H", "4a", -0.0081, 0.4873, 0.7839], ["H", "4a", 0.02, 0.3291, 0.4825], ["H", "4a", 0.0336, 0.9293, 0.3109], ["H", "4a", 0.0992, 0.6886, 0.4613], ["H", "4a", 0.2312, 0.0959, 0.0357], ["H", "4a", 0.2181, 0.4419, 0.9793], ["H", "4a", 0.2044, 0.2818, 0.8965], ["H", "4a", 0.2225, 0.266, 0.103], ["Mg", "4a", 0.2379, 0.2815, 0.6643], ["C", "4a", 0.0055, 0.6955, 0.9973], ["C", "4a", 0.0058, 0.9832, 0.2376], ["C", "4a", 0.0088, 0.0578, 0.7855], ["O", "4a", 0.0757, 0.4959, 0.6433], ["O", "4a", 0.081, 0.1326, 0.5727], ["O", "4a", 0.0936, 0.9247, 0.1669], ["O", "4a", 0.0952, 0.1968, 0.787], ["O", "4a", 0.1114, 0.5989, 0.2685], ["O", "4a", 0.1219, 0.6153, 0.0472]], "relaxed_in": "r²SCAN+rVV10", "starting_structure": "a measured one from the Crystallography Open Database"}, "values": {"sites": {"N1": {"Vzz_1e21_V_per_m2": -11.3, "asymmetry": 0.93, "Vzz_axis": "at 61° to the line to its nearest atom, an H", "isotope": "14N", "quadrupole_coupling_size_MHz": 5.58, "highest_NQR_line_MHz": 5.49}, "N2": {"Vzz_1e21_V_per_m2": 6.21, "asymmetry": 0.1, "Vzz_axis": "towards a neighbouring N", "isotope": "14N", "quadrupole_coupling_size_MHz": 3.07, "highest_NQR_line_MHz": 2.38}, "H1": {"Vzz_1e21_V_per_m2": 2.49, "asymmetry": 0.04, "isotope": "2H", "quadrupole_coupling_size_MHz": 0.172, "highest_NQR_line_MHz": 0.131}, "H2": {"Vzz_1e21_V_per_m2": 2.51, "asymmetry": 0.04, "isotope": "2H", "quadrupole_coupling_size_MHz": 0.173, "highest_NQR_line_MHz": 0.132}, "H3": {"Vzz_1e21_V_per_m2": 2.49, "asymmetry": 0.03, "isotope": "2H", "quadrupole_coupling_size_MHz": 0.172, "highest_NQR_line_MHz": 0.13}, "H4": {"Vzz_1e21_V_per_m2": 2.46, "asymmetry": 0.06, "isotope": "2H", "quadrupole_coupling_size_MHz": 0.17, "highest_NQR_line_MHz": 0.13}, "H5": {"Vzz_1e21_V_per_m2": 3.31, "asymmetry": 0.16, "isotope": "2H", "quadrupole_coupling_size_MHz": 0.229, "highest_NQR_line_MHz": 0.181}, "H6": {"Vzz_1e21_V_per_m2": 2.44, "asymmetry": 0.06, "isotope": "2H", "quadrupole_coupling_size_MHz": 0.169, "highest_NQR_line_MHz": 0.129}, "H7": {"Vzz_1e21_V_per_m2": 2.45, "asymmetry": 0.04, "isotope": "2H", "quadrupole_coupling_size_MHz": 0.17, "highest_NQR_line_MHz": 0.129}, "H8": {"Vzz_1e21_V_per_m2": 3.44, "asymmetry": 0.16, "isotope": "2H", "quadrupole_coupling_size_MHz": 0.238, "highest_NQR_line_MHz": 0.187}, "Mg": {"Vzz_1e21_V_per_m2": 0.45, "asymmetry": 0.15, "isotope": "25Mg", "quadrupole_coupling_size_MHz": 2.16, "highest_NQR_line_MHz": 0.645}, "C1": {"Vzz_1e21_V_per_m2": 4.42, "asymmetry": 0.47}, "C2": {"Vzz_1e21_V_per_m2": 4.11, "asymmetry": 0.34}, "C3": {"Vzz_1e21_V_per_m2": 4.42, "asymmetry": 0.49}, "O1": {"Vzz_1e21_V_per_m2": -12.4, "asymmetry": 0.44, "isotope": "17O", "quadrupole_coupling_size_MHz": 7.68, "highest_NQR_line_MHz": 2.22}, "O2": {"Vzz_1e21_V_per_m2": -12.6, "asymmetry": 0.43, "isotope": "17O", "quadrupole_coupling_size_MHz": 7.81, "highest_NQR_line_MHz": 2.27}, "O3": {"Vzz_1e21_V_per_m2": -12.8, "asymmetry": 0.48, "isotope": "17O", "quadrupole_coupling_size_MHz": 7.9, "highest_NQR_line_MHz": 2.27}, "O4": {"Vzz_1e21_V_per_m2": -11.6, "asymmetry": 0.62, "isotope": "17O", "quadrupole_coupling_size_MHz": 7.18, "highest_NQR_line_MHz": 2.02}, "O5": {"Vzz_1e21_V_per_m2": -12.6, "asymmetry": 0.5, "isotope": "17O", "quadrupole_coupling_size_MHz": 7.81, "highest_NQR_line_MHz": 2.25}, "O6": {"Vzz_1e21_V_per_m2": -11.5, "asymmetry": 0.61, "isotope": "17O", "quadrupole_coupling_size_MHz": 7.13, "highest_NQR_line_MHz": 2.01}}}, "ground_state": {"method": "r²SCAN+rVV10", "program": "dft", "energy_above_hull_meV_per_atom": 172, "magnetic_order": "none"}, "notes_on_the_results": {"notes": ["By Löwdin's projections, N1's p orbital along the axis of Vzz holds 1.74 electrons, and the two across it 1.16 each on average; N2's p orbital along the axis of Vzz holds 1.12 electrons, and the two across it 1.43 each on average. These counts move charge from anions to cations, so they compare only between sites with like neighbours, and to about 0.03 electron. In our tests such counts followed large changes of a gradient, but not always those of about 10%.", "Where the asymmetry is near 1, Vzz's sign and axis say little."]}, "run_times": {"this_property": ["r²SCAN+rVV10 single point with electric field gradients (80 atoms, 48 k-points): 47 s on 16 vCPUs (AMD EPYC).", "r²SCAN+rVV10 single point (80 atoms, 48 k-points): 61 s on 16 vCPUs (AMD EPYC).", "Together these used 29 vCPU-minutes."]}}